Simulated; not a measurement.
{"formula": "Ca3Al2P4", "space_group": "C2/c", "property": "self-trapping of a carrier as a small polaron", "of": {"carrier": "electron"}, "method": {"name": "r²SCAN supercell at one k-point, searched from several distortions in PBEsol, with the carrier's self-interaction avoided by taking its energy from an orbital of the distorted, neutral cell and its forces from a run with a twentieth of it", "program": "VASP 6.6.1, with our DFT code for the permittivities", "known_error": "In 34 cases in oxides and halides, of which only three were free holes, it agreed with measurement on whether a carrier traps itself."}, "notes": ["A starting distortion around a single atom was calculated for Ca, and for no other element.", "Only a few of the crystal's bonds and sites were distorted, so a trap elsewhere isn't ruled out.", "The remaining notes are on the crystal's structure and ground state.", "The gap in r²SCAN is typically 20 to 30% too narrow, by our tests."], "values": {"trapping_energy_eV": 0.0}, "structure": {"cell": {"a": 12.631, "b": 9.821, "c": 6.46, "beta": 90.39}, "sites": [["Ca", "4e", 0, 0.0986, 0.25], ["Ca", "8f", 0.1206, 0.3708, 0.972], ["Al", "8f", 0.2037, 0.124, 0.5892], ["P", "8f", 0.1136, 0.3281, 0.4765], ["P", "8f", 0.1558, 0.0859, 0.9359]], "relaxed_in": "r²SCAN", "starting_structure": "a calculated one from the Materials Project"}, "ground_state": {"method": "r²SCAN", "program": "our DFT code", "energy_above_hull_meV_per_atom": 0, "magnetic_order": "none"}, "notes_on_the_results": {"notes": ["The supercell has 54 atoms, and its images lie 9.8 Å apart. In that cell, at one mean-value k-point, away from Γ, VASP relaxed three starting distortions with PBEsol, in which none bound the electron, and then the likeliest of them with r²SCAN. In r²SCAN, at that k-point, the undistorted cell's lowest empty orbital is 76% on Ca, 12% on P and 12% on Al, counting only what lies within spheres about the atoms, which would miss much of it if it is s-like.", "No self-trapped electron was found. From the likeliest starting structure it spread too far to count as localised in both functionals, even when the forces that it exerts on the atoms were artificially increased. So the trapping energy is given as 0. A large polaron, wider than the cell, isn't ruled out."]}, "run_times": {"this_property": ["Our DFT code, r²SCAN single point (18 atoms, 24 k-points): 9 s on 4 vCPUs (Intel Xeon Platinum 8375C).", "Our DFT code, r²SCAN DFPT Γ-point phonons, permittivity and Born charges with their ground state (18 atoms, 48 k-points, further k-points of its own for the field's response): 5.5 min on 4 vCPUs (Intel Xeon 6975P-C)."]}}